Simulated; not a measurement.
{"formula": "FeCo4Ge", "space_group": "C2/m", "property": "relaxed structure and formation energy", "method": {"name": "r²SCAN", "program": "dft", "known_error": "On magnetic metals in our tests, it missed measured formation enthalpies by 0.08 eV per atom and volumes by 2% on average. Its competing phases and elements may have used one too. Put on one zero, their energies agreed within 0.13 meV per atom in nine of ten, but about one magnetic run in fifty ended in another state."}, "notes": ["A learned potential took the relaxation's first steps, and DFT finished it. No distortion of lower symmetry was looked for, except any that an order of spins or orbitals brings, so the crystal may be unstable against one.", "The hull is built from a list of measured and predicted phases of these elements, in the same method. Most of those were relaxed by a learned potential and then loosely by DFT, which in a few left the potential's cell as it was.", "In our tests the cohesive energies of 22 transition metals missed by 0.4 eV per atom on average, and a compound carries its elements' errors in proportion.", "The states at the Fermi level are averaged over about 0.1 eV.", "A label such as Co1 counts that element's sites, in the structure's order.", "The formation energy is relative to ferromagnetic bcc Fe, ferromagnetic fcc Co (lower in r²SCAN than its usual form) and diamond Ge.", "Our list of phases has no other structure of this formula, so none was compared.", "r²SCAN puts the magnetic metals Cr, Fe and Co too low in energy beside many of their compounds, so one that has been made can seem unstable, most of all where that element is among its competing phases. In our tests, the formation energies of CoSb, Co₂P, Zr₂Co, HfCo₂, FeGe, FeSi and Cr₃Si lay about 0.1 to 0.2 eV per atom above measured ones, but those of Pt's alloys with Cr or Fe (CrPt₃, FePt, FePt₃ and Fe₃Pt) lay about as far below.", "r²SCAN can give a metal moments that are too large, or that the real one lacks, and can choose the wrong order."], "caution": "Some of these results are doubtful; see the notes after them.", "structure": {"cell": {"a": 8.923, "b": 2.91, "c": 5.577, "beta": 107.99}, "sites": [["Fe", "2a", 0, 0, 0], ["Co", "4i", 0.3319, 0, 0.1611], ["Co", "4i", 0.334, 0, 0.6694], ["Ge", "2c", 0, 0, 0.5]], "relaxed_in": "r²SCAN", "before_relaxation": {"source": "a calculated one from the Alexandria database", "space_group": "C2/m", "cell": {"a": 7.99, "b": 3.508, "c": 5.134, "beta": 108.15}, "sites": [["Fe", "2a", 0, 0, 0], ["Co", "4i", 0.3287, 0, 0.1604], ["Co", "4i", 0.3354, 0, 0.67], ["Ge", "2c", 0, 0, 0.5]]}}, "values": {"formation_energy_eV_per_atom": -0.048, "energy_above_hull_meV_per_atom": 89, "cohesive_energy_eV_per_atom": 4.62, "band_gap_eV": 0.0, "states_at_fermi_level_per_eV_per_atom": 0.72, "unenhanced_sommerfeld_coefficient_mJ_per_K2_per_mol_of_atoms": 1.71, "density_g_per_cm3": 8.78, "volume_Å3_per_atom": 11.48, "magnetic_order": "ferromagnetic", "kind_of_order_is_decided_in_this_method": true, "net_moment_μB_per_formula_unit": 9.66, "dimensions_of_bonding": 3, "is_polar": false, "nearest_neighbours_Å": {"Co–Co": 2.42, "Fe–Co": 2.45, "Co–Ge": 2.46}, "neighbours": {"Fe": "10 Co (8 at 2.45 and 2 at 2.82 Å), 2 Ge at 2.79 Å and 2 Fe at 2.91 Å", "Co1": "9 Co at 2.42 to 2.91 Å, 3 Fe (2 at 2.45 and 1 at 2.82 Å) and 2 Ge at 2.49 Å", "Co2": "2 Fe at 2.45 Å, 9 Co at 2.46 to 2.91 Å and 3 Ge (2 at 2.46 and 1 at 2.83 Å)", "Ge": "10 Co (4 at 2.46, 4 at 2.49 and 2 at 2.83 Å), 2 Fe at 2.79 Å and 2 Ge at 2.91 Å"}, "lowest_mixture_of_other_formulas": [{"formula": "Co2FeGe", "space_group": "Fm-3m", "share_of_atoms": 0.667, "formation_energy_eV_per_atom": -0.205, "structure_is_from": "the Materials Project"}, {"formula": "Co", "share_of_atoms": 0.333}], "energy_above_that_mixture_meV_per_atom": 89}, "notes_on_the_results": {"notes": ["The crystal's relaxation moved far from the starting structure."]}, "run_times": {"relaxation_and_ground_state": ["The learned potential PET-OMat, first guess at the structure, which DFT may not use (6 atoms): 14 s on 4 vCPUs (AMD EPYC).", "r²SCAN single point, 13 runs: from 6 s (6 atoms, 784 k-points, light settings) to 74 s (6 atoms, 1,600 k-points, spin-polarised) on 4 vCPUs, summing to 7.3 min.", "r²SCAN single point, 23 runs (spin-polarised): from 8 s (6 atoms, 800 k-points, light settings) to 36 s (12 atoms, 400 k-points, light settings) on 16 vCPUs, summing to 5.7 min.", "r²SCAN relaxation (6 atoms, 576 k-points, spin-polarised, 11 steps): 24 s on 16 vCPUs (AMD EPYC).", "r²SCAN relaxation, 2 runs (spin-polarised): 4 s (6 atoms, 675 k-points, 5 steps) and 5 s (24 atoms, 160 k-points, 6 steps) on one H100 GPU.", "r²SCAN relaxation (12 atoms, 400 k-points, spin-polarised, 7 steps): 36 s on 4 vCPUs (AMD EPYC 9R45).", "r²SCAN single point, 2 runs (12 atoms, 392 k-points, spin-polarised, light settings): 44 s to 4.0 min each on 16 vCPUs (AMD EPYC).", "r²SCAN relaxation, with its SCF unconverged (6 atoms, 675 k-points, spin-polarised): 18 s on one H100 GPU.", "r²SCAN relaxation (6 atoms, 675 k-points, spin-polarised, 2 steps): 99 s on 16 vCPUs (AMD EPYC).", "r²SCAN single point with band energies, 2 runs (6 atoms, 1,600 k-points, spin-polarised): 44 s (bands at 437 k-points) and 64 s (bands at 436 k-points) on 4 vCPUs.", "Together these used 4.0 vCPU-hours and 27 s of an H100."]}}